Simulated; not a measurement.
{"formula": "CsMn(CO3)2", "space_group": "P-1", "property": "altermagnetism and spin splitting", "method": {"name": "r²SCAN+U (U = 1.7 eV on Mn)", "program": "dft", "known_error": "Its classing of a given order agreed with a second analysis for all 137 antiferromagnets in our tests, so it is as sure as the calculated order and structure."}, "notes": ["The remaining notes are on the crystal's structure and ground state.", "In our tests on oxides, the gap in r²SCAN with a U missed measured ones by 0.5 eV on average, and was about as often too wide as too narrow.", "r²SCAN+U can choose the wrong magnetic order, or give one to a crystal that really has none."], "structure": {"cell": {"a": 4.717, "b": 4.93, "c": 7.355, "alpha": 92.45, "beta": 106.38, "gamma": 118.21}, "sites": [["Cs", "1a", 0, 0, 0], ["Mn", "1g", 0, 0.5, 0.5], ["C", "2i", 0.4414, 0.2382, 0.6627], ["O", "2i", 0.201, 0.2956, 0.6679], ["O", "2i", 0.2767, 0.5287, 0.3429], ["O", "2i", 0.407, 0.9728, 0.6816]], "relaxed_in": "r²SCAN+U (U = 1.7 eV on Mn)", "starting_structure": "a guess, made by putting other elements into another crystal's structure, and relaxing or resizing it with learned potentials"}, "values": {"is_altermagnet": false, "largest_spin_moment_within_a_sphere_μB": 3.42}, "ground_state": {"method": "r²SCAN+U", "program": "dft", "energy_above_hull_meV_per_atom": 0, "magnetic_order": "antiferromagnetic"}, "notes_on_the_results": {"notes": ["In the calculated order, spins are parallel out to 4.72 Å, and opposed in all of the Mn–Mn pairs at 4.93 Å and in all at 4.96 Å. The real crystal's pattern can be another.", "It isn't an altermagnet, since a translation takes one spin's atoms to the other's, which makes the two spins' bands the same at every k-point. None of the orders that were searched is one."]}}